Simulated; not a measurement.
{"formula": "Sr3Ir4Ge4", "space_group": "Immm", "property": "orbital make-up of the electronic states", "method": {"name": "r²SCAN, with Löwdin's projections of the states", "program": "our DFT code", "known_error": "In our tests on 61 crystals, our DFT code and VASP agreed within 0.05 eV on a centre and 1 point on a share nine times in ten, but another choice of orbitals often changes a share by 10 to 60% of itself, and typically moves a centre by 0.1 eV, or by 0.3 for an early metal's d and 0.7 for a metal's p."}, "notes": ["Our DFT code projects the states on free atoms' orbitals, made orthogonal by Löwdin's method, and our own script averages over energy, so counts and shares are approximate.", "A shell's centre is the mean energy of the middle 80% of its filled states, over all its element's atoms, and its marks are the means around their 10% and 90% points. Its count includes its share of the bonds, so a formally empty shell has one too.", "Energies are from the Fermi level, and states are counted down to −12 eV, or −17 for Ge 4s and Ge 4p. A shell may have gaps between its marks, so its centre is a mean and needn't be a level. Weight in a distant band can pull a mark far out, and the centre too.", "Densities of states are of both spins, and are converged to about 5%, except beside narrow peaks and in dips. Those at the Fermi level are averaged over about 0.1 eV, so beside a steep edge they take in its tail.", "The rest of the states lies in shells that aren't named, such as most elements' outer s, or in no orbital, as between the atoms. Most metals' empty p shells aren't projected on, so their neighbours' counts and shares take in part of that weight.", "The empty d shell of Sr is projected on for the shares, and not for the counts.", "The d shell of Sr is wide enough to take in part of the neighbours' states, so its weight at the Fermi level can be too high.", "These states are calculated without spin–orbit coupling, which would split Ir 5d."], "values": {"filled_shells": {"Ir 5d": {"electrons_per_atom": 8.3, "centre_eV": -2.58, "lower_mark_eV": -4.8, "upper_mark_eV": -1.1}, "Ge 4s": {"electrons_per_atom": 1.5, "centre_eV": -9.12, "lower_mark_eV": -10.4, "upper_mark_eV": -3.9}, "Ge 4p": {"electrons_per_atom": 3.0, "centre_eV": -3.43, "lower_mark_eV": -5.6, "upper_mark_eV": -0.7}}, "states_at_the_fermi_level_per_eV_per_atom": 0.41, "mean_states_per_eV_per_atom_in_ranges_from_the_fermi_level": {"−1.5 to 0 eV": 0.56, "−0.3 to 0 eV": 0.43, "0 to 0.3 eV": 0.37, "0 to 1.5 eV": 0.47}, "shares_at_the_fermi_level_percent": {"Ir 5d": 38, "Ge 4p": 34, "Sr 4d": 17, "Ge 4s": 3, "the rest": 8}, "states_at_the_fermi_level_per_eV_per_atom_of_its_element": {"Sr 4d": 0.26, "Ir 5d": 0.42, "Ge 4s": 0.031, "Ge 4p": 0.38}}, "structure": {"cell": {"a": 4.147, "b": 4.39, "c": 25.332}, "sites": [["Sr", "2a", 0, 0, 0], ["Sr", "4j", 0.5, 0, 0.146], ["Ir", "4i", 0, 0, 0.2492], ["Ir", "4j", 0.5, 0, 0.3994], ["Ge", "4i", 0, 0, 0.4487], ["Ge", "4j", 0.5, 0, 0.3011]], "relaxed_in": "r²SCAN", "starting_structure": "a calculated one from the Alexandria database"}, "ground_state": {"method": "r²SCAN", "program": "our DFT code", "energy_above_hull_meV_per_atom": 51, "magnetic_order": "none"}, "notes_on_the_results": {"notes": ["Within 1.5 eV of the Fermi level the density of states, per eV and atom and averaged over about 0.1 eV, is highest (1.02) at the lower end of that range. Within 1.5 eV of the Fermi level it is lowest (0.31) at +0.30 eV.", "The remaining notes are on the crystal's structure and ground state.", "The crystal lies 51 meV per atom above another structure of this formula, one built by analogy with a form of Sr₃Ir₄Sn₄, in space group I-43m."]}, "run_times": {"this_property": ["Our DFT code, r²SCAN single point with density of states, 2 runs (11 atoms, 9×9×9 k-mesh, 16×16×16 k-mesh for the density of states): 46 to 47 s each on 16 vCPUs (AMD EPYC).", "Of these, the runs added for the analysis of the shells (methods run: r²SCAN) used 12 vCPU-minutes.", "Of these, the runs added for the analysis of the Fermi level (methods run: r²SCAN) used 13 vCPU-minutes.", "A calculation may also rest on runs that weren't added for it."]}}